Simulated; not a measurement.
{"formula": "MgZn7Se8", "space_group": "F-43m", "property": "piezoelectric response", "method": {"name": "r²SCAN, from the Berry phases and stresses of strained cells, the Born charges and the vibrations at Γ, at 0 K", "program": "dft", "known_error": "In our tests of r²SCAN on three crystals like wurtzite, d₃₃ was 2 to 20% from the measured one, and a soft crystal's coefficients, or those whose electrons' and atoms' parts largely cancel, can be much further off."}, "notes": ["The coefficients are the independent ones of one domain, in Voigt's notation, with x along a and y in the plane of a and b. e is for a held strain, and d for a free crystal.", "The remaining notes are on the crystal's structure and ground state.", "The gap in r²SCAN is typically 20 to 30% too narrow, by our tests."], "caution": "Some of these results are doubtful; see the notes after them.", "structure": {"cell": {"a": 11.402}, "sites": [["Mg", "4a", 0, 0, 0], ["Zn", "4b", 0.5, 0.5, 0.5], ["Zn", "24g", 0, 0.25, 0.25], ["Se", "16e", 0.128, 0.128, 0.128], ["Se", "16e", 0.6251, 0.6251, 0.6251]], "relaxed_in": "r²SCAN", "starting_structure": "an ordered model of a disordered alloy, made by putting other elements into a structure from the Materials Project or the Crystallography Open Database and relaxing it with the learned potential PET-OMat"}, "values": {"largest_longitudinal_e_C_per_m2": 0.04, "largest_longitudinal_d_pC_per_N": 0.5, "largest_shear_d_pC_per_N": 0.8, "size_of_hydrostatic_d_pC_per_N": 0.0, "largest_longitudinal_g_mV_m_per_N": 5.9, "largest_thickness_coupling_k2_percent": 0.0, "largest_shear_thickness_coupling_k2_percent": 0.0, "largest_clamped_film_e31f_C_per_m2": 0.03, "largest_harvesting_figure_GPa": 0.0, "e_C_per_m2": {"e14": 0.03}, "d_pC_per_N": {"d14": 0.8}, "elastic_constants_GPa": {"C11": 85.8, "C12": 51.7, "C44": 38.2}}, "ground_state": {"method": "r²SCAN", "program": "dft", "energy_above_hull_meV_per_atom": 9, "magnetic_order": "none"}, "notes_on_the_results": {"notes": ["The longitudinal e is largest in size along [111], at +0.04 C/m². Of that, −0.76 comes from the electrons with the atoms held, and +0.80 from the atoms' shifts, to which the vibration at 198 cm⁻¹ (51% Zn and 49% Se, by kinetic energy) gives +0.41.", "A plate's most nearly longitudinal thickness vibration has a coupling k² of under 0.1%, however the plate is cut. A shear thickness vibration's k² is under 0.1% in any cut.", "In a film that its substrate holds in the plane, the transverse coefficient e₃₁,f, which is the charge on its faces for a stretch in the plane, is up to 0.03 C/m² in size, with the film's normal along [001]. The harvesting figure e₃₁,f²/ε is under 0.1 GPa.", "In size, the largest longitudinal d is 0.5 pC/N, along [111]. The largest voltage coefficient g of a plate with electrodes on its faces, which is d over the free crystal's permittivity, both along its normal, is 5.9 mV m/N, along [111]. The largest shear coefficient of any cut is 0.8 pC/N in size, with the field along [001], and the shear in the plane normal to the field. The crystal isn't polar, so an equal pressure on all sides gives no polarisation.", "No total e here reaches 0.1 C/m², and two programs' values can differ by 0.02 C/m², so e and the figures that follow from it are rough."]}, "run_times": {"this_property": ["r²SCAN DFPT Γ-point phonons, permittivity and Born charges with their ground state (16 atoms, 4×4×4 k-mesh, 4×4×4 k-mesh for the density and further k-points of its own for the field's response): 81 s on 16 vCPUs (AMD EPYC).", "r²SCAN single point with Berry-phase polarisation, 3 runs (16 atoms, 4×4×4 k-mesh): 42 to 68 s each on 4 vCPUs (AMD EPYC), summing to 3.0 min.", "Together these used 33 vCPU-minutes."]}}